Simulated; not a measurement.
{"formula": "BaPt2S3", "space_group": "P4_12_12", "property": "lattice thermal conductivity", "of": {"temperature_K": 600}, "method": {"name": "the phonons' Boltzmann equation with three-phonon, four-phonon and isotope scattering, and wave-like tunnelling between branches, on forces from r²SCAN", "program": "The DFT code, phono3py 4.13 and FourPhonon 1.3, with our own scripts for the force constants", "known_error": "In our test of r²SCAN near 300 K on 7 crystals with such strongly damped phonons, it was typically a factor of 1.4 from the measured value, and mostly too low."}, "notes": ["The conductivity is a mean over directions, for the perfect lattice as it is at 0 K, whether or not that survives to this temperature.", "The force constants were fitted to the forces in 58 randomly displaced supercells, with Born charges found by perturbation theory with r²SCAN.", "The strongest bonds set the cubic forces' share, which says little of a loosely held atom.", "The carriers' medians are weighted by the heat that each mode carries, and that of the free path needn't be the product of the other two. These medians follow whichever modes still carry the heat, so more scattering can raise them.", "Branches are counted from the lowest at each wavevector.", "The phonons' mesh has 245 wavevectors, and a listed mode's share of the heat is that of all its equivalent wavevectors together. The modes nearest Γ also stand for the longer waves that the mesh misses, so their shares, and those of the lowest frequencies, depend on the mesh. The four-phonon rates are sampled at random, so the lifetime and share of a mode that is scattered mostly that way can be far off.", "Tunnelling between branches is in the conductivity, and is left out of the shares of the heat and of the medians.", "The grains' walls are taken to scatter every phonon. The values by axis within one grain have the bulk crystal's tunnelling.", "An element's sites are numbered in the order in which the structure lists them.", "Wavevectors q are in the reciprocal axes of the conventional cell.", "The values leave out spin–orbit coupling.", "The remaining notes are on the crystal's structure and ground state.", "The gap in r²SCAN is typically 20 to 30% too narrow, by our tests."], "caution": "Some of these results are doubtful; see the notes after them.", "values": {"conductivity_W_per_m_K": 0.86, "conductivity_by_axis_W_per_m_K": {"a": 0.91, "b": 0.91, "c": 0.76}, "isotopically_pure_conductivity_W_per_m_K": 0.87, "conductivity_in_100_nm_grains_W_per_m_K": 0.78, "conductivity_by_axis_within_one_100_nm_grain_W_per_m_K": {"a": 0.84, "b": 0.84, "c": 0.67}, "frequency_below_which_heat_is_carried_in_100_nm_grains_cm-1": {"50%": 51, "90%": 375}, "percent_of_heat_by_the_lowest_three_branches_in_100_nm_grains": 41, "lattice_thermal_diffusivity_mm2_per_s": 0.51, "isochoric_heat_capacity_MJ_per_m3_K": 1.68, "heat_carriers": {"median_free_path_nm": 3.1, "median_speed_km_per_s": 1.4, "median_lifetime_ps": 2.2, "percent_of_heat_capacity_that_carries_half_the_heat": 2.5}, "frequency_below_which_heat_is_carried_cm-1": {"50%": 40, "90%": 370}, "percent_of_heat_by_frequency_cm-1": {"0 to 50": 56, "50 to 100": 14, "100 to 150": 11, "150 to 200": 4, "200 to 250": 0, "250 to 300": 0, "300 to 350": 4, "350 to 400": 10, "over 400": 2}, "percent_of_heat_by_branch": {"1": 20, "2": 19, "3": 9, "4": 3, "5": 3, "6": 2, "7 to 72": 45}, "modes_that_carry_the_most_heat": [{"branch": 1, "at": "q = (1/7, 0, 1/5)", "equivalent_wavevectors": 8, "frequency_cm-1": 11, "speed_km_per_s": 1.4, "lifetime_ps": 34, "percent_of_heat": 4.3}, {"branch": 2, "at": "q = (1/7, 0, 0)", "equivalent_wavevectors": 4, "frequency_cm-1": 11, "speed_km_per_s": 1.7, "lifetime_ps": 36, "percent_of_heat": 4.2}, {"branch": 1, "at": "q = (1/7, 0, 0)", "equivalent_wavevectors": 4, "frequency_cm-1": 7, "speed_km_per_s": 1.1, "lifetime_ps": 88, "percent_of_heat": 4.2}, {"branch": 3, "at": "q = (0, 0, 1/5)", "equivalent_wavevectors": 2, "frequency_cm-1": 22, "speed_km_per_s": 3.3, "lifetime_ps": 19, "percent_of_heat": 3.0}, {"branch": 2, "at": "q = (1/7, 1/7, 1/5)", "equivalent_wavevectors": 8, "frequency_cm-1": 20, "speed_km_per_s": 1.8, "lifetime_ps": 9.5, "percent_of_heat": 1.9}, {"branch": 1, "at": "q = (0, 0, 1/5)", "equivalent_wavevectors": 2, "frequency_cm-1": 7, "speed_km_per_s": 1.6, "lifetime_ps": 52, "percent_of_heat": 1.9}, {"branch": 2, "at": "q = (1/7, 0, 1/5)", "equivalent_wavevectors": 8, "frequency_cm-1": 16, "speed_km_per_s": 1.8, "lifetime_ps": 8.0, "percent_of_heat": 1.8}, {"branch": 2, "at": "q = (1/7, 1/7, 0)", "equivalent_wavevectors": 4, "frequency_cm-1": 16, "speed_km_per_s": 1.6, "lifetime_ps": 18, "percent_of_heat": 1.7}], "heat_capacity_weighted_anharmonic_linewidth_percent_of_frequency": 6.4, "cubic_forces_at_classical_thermal_displacements_percent_of_harmonic": 23, "four_phonon_percent_of_heat_carrying_phonons_scattering": 18, "tunnelling_percent_of_conductivity": 32}, "structure": {"cell": {"a": 6.815, "c": 12.387}, "sites": [["Ba", "4a", 0.1768, 0.1768, 0], ["Pt", "8b", 0.0062, 0.25, 0.3749], ["S", "4a", 0.7444, 0.7444, 0], ["S", "8b", 0.165, 0.256, 0.7461]], "relaxed_in": "r²SCAN", "starting_structure": "a measured one from the Crystallography Open Database"}, "ground_state": {"method": "r²SCAN", "program": "dft", "energy_above_hull_meV_per_atom": 0, "magnetic_order": "none"}, "notes_on_the_results": {"notes": ["The conductivity would be 18% higher without four-phonon scattering, and 1% lower in the relaxation-time approximation.", "Our own correction for the longest sound waves, which phono3py's mesh samples poorly, gives 7% of the conductivity.", "Tunnelling isn't calculated again for the mean values without four-phonon scattering, with one isotope of each element and in grains, but is held at 0.28 W/(m K).", "By the fitted force constants, the lowest optical mode at Γ is 28 cm⁻¹, moving the atoms mostly perpendicular to c, with 88% of its kinetic energy on Ba and 11% on S (11% on S2); and the lowest mode of the waves that double the cell, at Z, is 19 cm⁻¹, moving the atoms mostly perpendicular to c, with 56% of its kinetic energy on Pt, 27% on Ba and 17% on S (11% on S2). Under 40 cm⁻¹ the fit can be off by tens of cm⁻¹, and can hide a weak instability.", "At 600 K its phonons are strongly damped. Heat then also shifts their frequencies, which is left out, and can change the value by a third or more.", "A separate calculation of its harmonic spectrum, by frozen waves, found no imaginary mode at its own wavevectors."]}, "run_times": {"this_property": ["Drawing of randomly displaced supercells: 2 s on 4 vCPUs (AMD EPYC).", "r²SCAN single point, 62 runs: from 20 s (120 atoms, 2 k-points) to 92 s (120 atoms, 8 k-points) on 16 vCPUs (AMD EPYC), summing to 40 min.", "r²SCAN DFPT permittivity and Born charges with their ground state (24 atoms, 36 k-points, further k-points of its own for the field's response): 2.9 min on 16 vCPUs (Intel Xeon).", "phono3py and FourPhonon, phonon Boltzmann transport with three-phonon scattering and randomly sampled four-phonon processes, after a fit of force constants to given forces (24 atoms, 245 three-phonon q-points): 3.6 min on 16 vCPUs (AMD EPYC).", "Together these used 12 vCPU-hours."]}}